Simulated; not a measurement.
{"formula": "Pt12In3Ge", "space_group": "P4/mmm", "property": "optical response and colour of a metal", "method": {"name": "r²SCAN", "program": "dft", "known_error": "In our tests on 21 metals, its reflectance near 633 nm missed the measured one by 4 percentage points in the median, but by 19 to 28 in copper, TiN and AuAl₂, and in an earlier test by 38 in VN."}, "notes": ["The spectrum is that of independent particles, without local fields or spin–orbit coupling. The free electrons' damping isn't calculated, but taken as 0.1 eV. The transitions between bands are smeared by 0.1 eV, and their lifetimes, which would smooth peaks and dips, are left out.", "A reflectance is a flat surface's at normal incidence, and the colour is that of its mirror reflection in daylight. They and ε are means over polarisations. The film is free-standing and has that mean ε, and the sunlight is AM1.5G. The sphere is far smaller than the wavelength, and a value for a range is a mean over photon energy.", "The lowest plasmon is taken as the first energy at which ε₁ rises through zero with an ε₂ under 2, or under 5 if that zero is sharp. The strongest peak of energy loss can lie far higher. Over 8 eV ε₁ often grazes zero, so the plasmon can be many eV wide, and another zero could have counted. Its energy hasn't been tested against measurement."], "values": {"unscreened_plasma_energy_of_free_electrons_eV": 3.52, "least_unscreened_plasma_energy_over_polarisations_eV": 3.11, "polarisation_of_plasmon_and_onset": "across c", "lowest_plasmon_eV": 22.84, "interband_onset_eV": null, "reflectance_percent": {"450 nm": 60, "550 nm": 68, "633 nm": 63, "650 nm": 62}, "permittivity_at_633_nm": {"ε1": 7.3, "ε2": 44}, "interband_ε2": {"0.5 eV": 20, "0.75 eV": 29, "1 eV": 35, "1.25 eV": 28, "1.5 eV": 37, "2 eV": 45, "3 eV": 18, "5 eV": 7.3}, "colour_CIELAB": {"L*": 85, "a*": -2, "b*": 5, "C*": 5}, "sunlight_absorbed_by_an_opaque_piece_percent": 40, "daylight_through_a_10_nm_film_percent": 11, "width_of_hyperbolic_range_eV": 0.0, "absorption_of_a_small_sphere_in_water_um2_per_um3": {"400 to 700 nm": 10, "700 to 1350 nm": 3.0}, "mean_interband_ε2_from_800_to_2500_nm": 30}, "structure": {"cell": {"a": 3.991, "c": 15.984}, "sites": [["Pt", "1a", 0, 0, 0], ["Pt", "1b", 0, 0, 0.5], ["Pt", "2g", 0, 0, 0.254], ["Pt", "4i", 0, 0.5, 0.1264], ["Pt", "4i", 0, 0.5, 0.3805], ["In", "1c", 0.5, 0.5, 0], ["In", "2h", 0.5, 0.5, 0.2515], ["Ge", "1d", 0.5, 0.5, 0.5]], "relaxed_in": "r²SCAN", "starting_structure": "a calculated one from the Alexandria database"}, "ground_state": {"method": "r²SCAN", "program": "dft", "energy_above_hull_meV_per_atom": 25, "magnetic_order": "none"}, "notes_on_the_results": {"notes": ["The free electrons' plasma energy is 3.52 eV (3.7 across c and 3.1 along c). The plasmon is given for light polarised across c, where the crystal conducts best. That polarisation's ε₁ first rises through zero at 0.60 eV, but with an ε₂ of 28 that is too damped to count as a plasmon. The lowest zero that is sharp, or has little loss, is the plasmon at 22.84 eV.", "Up to 8 eV, the mean ε₂ of the transitions between bands has local peaks of 45 at 2.0 eV and 7.1 at 6.6 eV. For light polarised across c, the ε₂ of the transitions between bands is already over 1 at 0.3 eV, the lowest energy that is looked at, so no onset is given. A clear window, in which it stays under 1 just above the plasmon, is looked for only where the plasmon lies under 5 eV.", "At 633 nm, depending on the polarisation, it reflects 63% across c and 65% along c, a contrast of 2 points.", "The absorption of a small sphere of it in water has no strong, clear peak between 0.5 and 5 eV, but rises to 65 μm² per μm³ by 5 eV. The sphere's plasmon needs ε₁ near −3.5 and a small ε₂.", "From 6.71 eV to 7.03 eV, ε₁ is negative for one polarisation and positive for another, and that is the widest of several such stretches. But to count as hyperbolic it has to be larger in size than ε₂ in both, and no such range is 0.05 eV wide. Within that stretch it comes nearest at 6.97 eV, where ε is 0.21 + 6.4i across c and −0.21 + 6.3i along c.", "The remaining notes are on the crystal's structure and ground state.", "Spin–orbit coupling takes the ground state's density of states at the Fermi level from 0.68 to 0.53 per eV per atom."]}, "run_times": {"this_property": ["r²SCAN single point with independent-particle optics (16 atoms, 256 k-points, 128-point k-mesh for the optics, 273 bands, k·p interpolation between the k-points): 5.6 min on 4 vCPUs (Intel Xeon)."]}}